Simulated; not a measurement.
{"formula": "LaScGe2O7", "space_group": "C2", "property": "Seebeck coefficient against doping and temperature", "of": {"carriers": "holes"}, "method": {"name": "Boltzmann equation at a constant relaxation time, on r²SCAN's bands with spin–orbit coupling", "program": "The DFT code and BoltzTraP2 26.3.1", "known_error": "In our only tests with gaps over 1 eV in r²SCAN, on three oxides and TiCoSb, whose gaps reach 2.2 eV, it fell short of all 14 measured coefficients, typically by a third."}, "notes": ["BoltzTraP2 interpolated the bands from 251 k-points that symmetry leaves distinct, and misses further points near the edges by about 1 meV.", "Each mass is that of one parabolic band with as many holes and the same conductivity or Seebeck coefficient.", "The values without an axis are for grains of all orientations side by side. In so low a symmetry the axes are the conductivity's principal ones, which are found anew at each doping and temperature.", "While one sign of carrier conducts, the coefficient depends on how the relaxation time changes with energy, and not on its length. The second set of values has scattering in proportion to the density of states, which in doped crystals missed measurements by more, nearly always falling short, and sometimes had the wrong sign.", "Doping only moves the Fermi level in the static crystal's bands, which is crude at 10²¹ per cm³. Phonon drag and polarons are left out, and whether the crystal can be so doped or so heated isn't calculated.", "The remaining notes are on the crystal's structure and ground state.", "The gap in r²SCAN is typically 20 to 30% too narrow, by our tests."], "caution": "Some of these results are doubtful; see the notes after them.", "values": {"net_doping_per_cm3": [1e+18, 1e+19, 1e+20, 1e+21], "seebeck_coefficient_microvolt_per_K": {"300 K": [685, 487, 293, 125], "600 K": [774, 575, 378, 185], "900 K": [819, 620, 422, 226]}, "seebeck_coefficient_with_scattering_by_density_of_states_microvolt_per_K": {"300 K": [608, 410, 217, 49], "600 K": [706, 508, 310, 121], "900 K": [762, 564, 366, 171]}, "seebeck_coefficient_by_axis_microvolt_per_K": {"best conducting": {"300 K": [682, 484, 290, 127], "600 K": [776, 578, 380, 189], "900 K": [820, 622, 424, 227]}, "second": {"300 K": [685, 487, 292, 121], "600 K": [772, 573, 376, 183], "900 K": [820, 621, 423, 228]}, "third": {"300 K": [691, 493, 298, 126], "600 K": [771, 573, 375, 180], "900 K": [814, 616, 418, 221]}}, "conductivity_over_relaxation_time_1e18_per_ohm_m_s": {"300 K": [0.012, 0.12, 1.2, 9.4], "600 K": [0.007, 0.07, 0.69, 6.0], "900 K": [0.0045, 0.045, 0.45, 4.1]}, "conductivity_over_relaxation_time_by_axis_1e18_per_ohm_m_s": {"best conducting": {"300 K": [0.017, 0.17, 1.7, 14], "600 K": [0.01, 0.1, 1.0, 9.0], "900 K": [0.0068, 0.068, 0.67, 6.1]}, "second": {"300 K": [0.0097, 0.097, 0.95, 7.6], "600 K": [0.0057, 0.057, 0.56, 4.8], "900 K": [0.0037, 0.037, 0.36, 3.3]}, "third": {"300 K": [0.0083, 0.083, 0.82, 6.9], "600 K": [0.005, 0.05, 0.49, 4.3], "900 K": [0.0032, 0.032, 0.31, 2.8]}}, "fermi_level_below_the_valence_band_top_eV": {"300 K": [-0.14, -0.08, -0.02, 0.06], "600 K": [-0.36, -0.24, -0.12, 0.01], "900 K": [-0.6, -0.42, -0.24, -0.05]}, "conductivity_mass_in_electron_masses": {"300 K": [2.4, 2.4, 2.4, 3.0], "600 K": [4.0, 4.0, 4.1, 4.7], "900 K": [6.2, 6.2, 6.3, 6.9]}, "seebeck_mass_in_electron_masses": {"300 K": [4.4, 4.4, 4.5, 4.7], "600 K": [4.4, 4.4, 4.4, 4.2], "900 K": [4.1, 4.1, 4.1, 4.0]}, "highest_power_factor_over_relaxation_time_1e10_W_per_m_K2_s": {"300 K": 15, "600 K": 21, "900 K": 21}, "doping_at_that_power_factor_per_cm3": {"300 K": 6e+20, "600 K": 1e+21, "900 K": 1e+21}, "seebeck_coefficient_at_that_power_factor_microvolt_per_K": {"300 K": 154, "600 K": 188, "900 K": 226}, "gap_of_these_bands_eV": 4.66}, "structure": {"cell": {"a": 7.082, "b": 8.912, "c": 4.857, "beta": 100.08}, "sites": [["La", "2a", 0, 0, 0], ["Sc", "2a", 0, 0.5963, 0], ["Ge", "4c", 0.2228, 0.2788, 0.4229], ["O", "2b", 0, 0.2075, 0.5], ["O", "4c", 0.115, 0.7853, 0.2654], ["O", "4c", 0.1969, 0.4443, 0.228], ["O", "4c", 0.2242, 0.6298, 0.7859]], "relaxed_in": "r²SCAN", "starting_structure": "a calculated one from the Alexandria database"}, "ground_state": {"method": "r²SCAN", "program": "dft", "energy_above_hull_meV_per_atom": 10, "magnetic_order": "none"}, "notes_on_the_results": {"notes": ["The bands have a gap of 4.66 eV, against a gap of 4.66 eV without spin–orbit coupling. r²SCAN puts empty f bands too low and filled ones too high, so these results would be unreliable if the narrow f bands of La lay near a band edge, which this calculation doesn't tell.", "Within 0.3 eV of their top, the valence bands have maxima at Γ (one valley), at the zone-boundary point k = (0, 1, 0.5) (one valley), at the zone-boundary point k = (0, 0, 0.5) (one valley, 0.07 eV lower), at a point near k = (0.06, 0.17, −0.19) (2 valleys, in one spin–orbit branch, 0.24 eV lower) and further off at other points. Here k is in the reciprocal axes of the conventional cell. Valleys with a barrier of under 15 meV between them count as one. Where the coupling parts the spins, a valley that is named for a point may lie beside it.", "The highest power factor is sought among the dopings of 10¹⁷ to 10²¹ per cm³ that give the coefficient the carriers' own sign, and leave the Fermi level within 0.5 eV of the gap. At 900 K it is still rising at one of those limits."]}, "run_times": {"this_property": ["r²SCAN+SOC single point with band energies, 3 runs (11 atoms, 75 k-points): from 19 s (bands at 46 k-points) to 32 s (bands at 144 k-points) on 16 vCPUs (AMD EPYC), summing to 75 s.", "BoltzTraP2, band interpolation and Boltzmann transport (11 atoms, 24 bands, 251 irreducible k-points): 12 s on 4 vCPUs (AMD EPYC).", "BoltzTraP2, band interpolation and search for valleys (11 atoms, 24 bands, 251 irreducible k-points): 5 s on 4 vCPUs (AMD EPYC).", "Together these used 21 vCPU-minutes."]}}